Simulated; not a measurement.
{"formula": "Ag2InAlTe4", "space_group": "I-4", "property": "point defect", "of": {"defect": "Ni on In's site"}, "method": {"name": "HSE06 supercell at one k-point, with the atoms held where r²SCAN+rVV10 left them after a search in PBEsol, and corrected for its size", "program": "VASP 6.6.1, with our DFT code for the band gap and the permittivities, and pydefect 0.10.1 for the correction", "known_error": "Twelve levels of V to Ni in five semiconductors, none an oxide or halide, lay 0.2 eV too near the valence band on average and up to 0.75."}, "notes": ["Charges from +3 to −3 were calculated, in a supercell of 48 atoms whose images lie 11.9 Å apart. There, at one mean-value k-point, away from Γ, VASP relaxed 31 defect structures with PBEsol, and then, with r²SCAN+rVV10, the best at each charge that the defect held. A relaxation stops, often at its first step in the second functional, once it is predicted to gain under 4 meV more in the first or 8 meV in the second, and that gain is counted. One that runs out of steps may have up to 50 meV left. The size correction (after Kumagai and Oba) uses a static permittivity of 10.6 to 10.9 by axis.", "Only the nearest neighbours are listed, so longer bonds may be left out.", "The remaining notes are on the crystal's structure and ground state.", "r²SCAN+rVV10 puts Cu's and Ag's filled d levels too high, so such a compound's gap is typically 0.6 to 1.1 eV too narrow, and can close.", "With spin–orbit coupling a gap in r²SCAN+rVV10 is usually too narrow, so it needn't be nearer the real one than the gap without."], "caution": "Some of these results are doubtful; see the notes after them.", "structure": {"cell": {"a": 6.407, "c": 12.401}, "sites": [["Ag", "2a", 0, 0, 0], ["Ag", "2c", 0, 0.5, 0.25], ["In", "2b", 0, 0, 0.5], ["Al", "2d", 0, 0.5, 0.75], ["Te", "8g", 0.2374, 0.2584, 0.8693]], "relaxed_in": "r²SCAN+rVV10", "starting_structure": "a calculated one, made by putting other elements into a structure from the Materials Project or the Crystallography Open Database and relaxing it with the learned potential PET-OMat"}, "values": {"host_band_gap_eV": 1.52, "stable_charges": [0, -1, -2], "transition_levels": [{"charges": "0/-1", "above_valence_band_eV": 0.12, "below_conduction_band_eV": 1.4}, {"charges": "-1/-2", "above_valence_band_eV": 1.47, "below_conduction_band_eV": 0.05}]}, "ground_state": {"method": "r²SCAN+rVV10", "program": "our DFT code", "energy_above_hull_meV_per_atom": 0, "magnetic_order": "none"}, "notes_on_the_results": {"notes": ["VASP then ran HSE06 on four of the defect's structures and on the perfect cell, with the atoms held. Those are the states that were stable in r²SCAN or might become so, and the hybrid hasn't tested any other charge. The valence-band top is the perfect cell's highest level, moved by r²SCAN's step from its k-point to the true top, and the gap of 1.5 eV is HSE06's by our DFT code. These values leave out spin–orbit coupling, which narrows the ground state's gap by 0.18 eV.", "As the Fermi level rises through the gap, the defect's charge goes from 0 to −1, then −2. (0/−1) lies 0.12 eV above the valence-band top and 1.40 eV below the conduction-band bottom. (−1/−2) lies 1.47 eV above the valence-band top and 0.05 eV below the conduction-band bottom. No positive state was found to be stable in the gap (though the crossing (+1/0) lies only 0.17 eV inside the valence band).", "Counting from the valence-band top, the study from r²SCAN+rVV10's energies, in the same gap, has (0/−1) at 0.53 eV.", "At a charge of −1, with two unpaired electrons and 83% of the atoms' spin on one Ni, it has 4 Te at 2.56 Å, where In had 4 Te at 2.80 Å. At a charge of −2, with one unpaired electron and 96% of the atoms' spin on one Ni, it has 4 Te at 2.54 Å, where In had 4 Te at 2.80 Å. At a charge of 0, with three unpaired electrons and 58% of the atoms' spin on one Ni, it has 4 Te at 2.54 Å, where In had 4 Te at 2.80 Å.", "Where Ni has a partly filled d or f shell, its levels are less sure, since its structures and spins are r²SCAN's, and a hybrid too can misplace such a shell. That near the conduction-band bottom, and at so high a charge, (−1/−2) may not lie in the gap at all, given the error of the correction for the cell's size."]}, "run_times": {"this_property": ["Our DFT code, r²SCAN single point, 2 runs (8 atoms): 15 s (36 k-points) and 30 s (144 k-points) on 4 vCPUs (Intel Xeon).", "Our DFT code, r²SCAN single point with band energies, 3 runs (8 atoms): from 8 s (36 k-points, bands at 3 k-points) to 37 s (36 k-points, bands at 49 k-points) on 4 vCPUs, summing to 64 s.", "Our DFT code, HSE06 single point with band energies (8 atoms, 75 k-points, bands at 3 k-points): 99 s on 16 vCPUs (AMD EPYC).", "Our DFT code, r²SCAN DFPT Γ-point phonons, permittivity and Born charges with their ground state (8 atoms, 5×5×5 k-mesh, 7×7×7 k-mesh for the density and further k-points of its own for the field's response): 2.3 min on 16 vCPUs (AMD EPYC).", "pydefect, finite-size charge corrections, 37 runs: 2 to 3 s each on 4 vCPUs (AMD EPYC), summing to 93 s.", "Its runs, timed or not, include those on the perfect crystal, and the semilocal search for the defect's structures."]}}